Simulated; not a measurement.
{"formula": "Ca2Mg5Si8O22(OH)2", "space_group": "C2/m", "property": "relaxed structure and ground state", "method": {"name": "RPBE", "program": "dft", "in_general": "The crystal is relaxed with density functional theory in a plane-wave PAW code, using RPBE, a GGA functional, with spin. DFT starts from a learned potential's guess (PET-MAD or PET-OMat) where that lies near the starting structure, and from the starting structure too where the guess goes far. A few collinear magnetic orders are tried wherever a moment survives, and the relaxation keeps the starting symmetry unless such an order lowers it. All this is at 0 K, for perfectly ordered crystals, without zero-point energy, spin–orbit coupling, a Hubbard U or long-range dispersion forces."}, "values": {"volume_Å3_per_atom": 11.99, "density_g_per_cm3": 2.74, "formation_energy_eV_per_atom": -2.58, "band_gap_eV": 4.87, "least_direct_gap_eV": 4.87, "magnetic_order": "none"}, "structure": {"cell": {"a": 10.158, "b": 18.45, "c": 5.4, "beta": 103.77}, "sites": [["Ca", "4g", 0, 0.2786, 0], ["Mg", "2c", 0, 0, 0.5], ["Mg", "4g", 0, 0.0884, 0], ["Mg", "4h", 0, 0.1792, 0.5], ["H", "4i", 0.2036, 0, 0.2593], ["Si", "8j", 0.2146, 0.3296, 0.7032], ["Si", "8j", 0.2265, 0.416, 0.2124], ["O", "4i", 0.1057, 0, 0.2119], ["O", "4i", 0.3279, 0, 0.789], ["O", "8j", 0.1087, 0.0874, 0.7149], ["O", "8j", 0.1191, 0.1733, 0.2215], ["O", "8j", 0.1314, 0.2553, 0.7057], ["O", "8j", 0.1609, 0.3693, 0.4161], ["O", "8j", 0.1624, 0.3805, 0.9261]], "relaxed_in": "RPBE", "starting_structure": "a measured one from the Crystallography Open Database", "before_relaxation": {"space_group": "C2/m", "cell": {"a": 9.836, "b": 18.045, "c": 5.275, "beta": 104.75}, "sites": [["Ca", "4g", 0, 0.278, 0], ["Mg", "2c", 0, 0, 0.5], ["Mg", "4g", 0, 0.0878, 0], ["Mg", "4h", 0, 0.1765, 0.5], ["H", "4i", 0.196, 0, 0.264], ["Si", "8j", 0.2116, 0.3289, 0.6953], ["Si", "8j", 0.2194, 0.4161, 0.2028], ["O", "4i", 0.1085, 0, 0.2155], ["O", "4i", 0.3377, 0, 0.7928], ["O", "8j", 0.1119, 0.0857, 0.718], ["O", "8j", 0.1187, 0.1709, 0.2244], ["O", "8j", 0.1351, 0.2519, 0.7069], ["O", "8j", 0.1534, 0.3656, 0.3995], ["O", "8j", 0.156, 0.3812, 0.9109]]}}, "measured": ["Measured at an unlisted temperature: a = 9.836 Å, b = 18.045 Å, c = 5.275 Å and β = 104.75° (Merli et al., American Mineralogist 85, 532, 2000; COD 9002334). The relaxed volume is 8.6% larger. In the measured cell, the relaxed fractional coordinates put every atom within 0.12 Å of its measured place."], "notes_on_the_results": {"notes": ["Relaxed Ca₂Mg₅Si₈O₂₂(OH)₂: space group C2/m, 41 atoms in the primitive cell, 11.99 Å³ per atom, 2.74 g/cm³", "Neighbours: Ca has 8 O (6 at 2.35 to 2.59 and 2 at 2.96 Å). Mg1, Mg2 and Mg3 have 6 O at 2.07 to 2.20 Å [MgO₆ octahedron, angles 79 to 98°]. H has 1 O at 0.97 Å, and faces 1 O at 2.84 Å (O–H···O 117°, beyond van der Waals contact). Si1 and Si2 have 4 O at 1.61 to 1.71 Å [SiO₄ tetrahedron, angles 102 to 119°]. O1 has 1 H at 0.97 Å and 3 Mg (1 at 2.09 and 2 at 2.13 Å). O2 has 2 Si at 1.65 Å (141° apart). O3 has 1 Si at 1.63 Å and 3 Mg (1 at 2.10, 1 at 2.13 and 1 at 2.20 Å). O4 has 1 Si at 1.64 Å, 2 Mg at 2.15 and 2.16 Å and 1 Ca at 2.45 Å. O5 has 1 Si at 1.61 Å, 1 Mg at 2.07 Å and 1 Ca at 2.35 Å. O6 has 2 Si at 1.66 and 1.68 Å (138° apart) and 1 Ca at 2.96 Å. O7 has 2 Si at 1.66 and 1.71 Å (139° apart) and 1 Ca at 2.59 Å. The shortest Si–Si distance is 3.10 Å, Ca–Si 3.14 Å, Mg–Mg 3.15 Å, Mg–Si 3.24 Å and Ca–Mg 3.26 Å.", "Formation energy: −2.580 eV per atom, from fcc Ca (space group Fm-3m), hcp Mg (space group P6_3/mmc), H₂ molecules, Si (space group Fd-3m) and O₂ molecules.", "Magnetism: no moments survive from a start with parallel spins.", "Band gap (RPBE): 4.87 eV, direct, at Γ."]}, "run_times": {"this_calculation": ["The learned potential PET-MAD, first guess at the structure, which DFT may not use (41 atoms): 13 s on 4 vCPUs (AMD EPYC).", "RPBE single point, 2 runs (41 atoms): 9 s (24 k-points, spin-polarised) and 21 s (90 k-points) on 16 vCPUs (Intel Xeon).", "RPBE relaxation (41 atoms, 24 k-points, 7 steps): 8 s on 16 vCPUs (AMD EPYC).", "RPBE single point with band energies (41 atoms, 20 k-points, bands at 56 k-points): 32 s on 16 vCPUs (Intel Xeon).", "RPBE single point with band energies (41 atoms, 20 k-points, bands at 5 k-points): 30 s on 4 vCPUs (Intel Xeon).", "Together these used 22 vCPU-minutes."]}}